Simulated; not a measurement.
{"formula": "MnPd7P2", "space_group": "I4/mmm", "property": "electric field gradients and quadrupole couplings", "method": {"name": "r²SCAN", "program": "dft", "known_error": "In our tests on 74 crystals, none a known magnet or with a U, 83 quadrupole couplings lay typically 10% from the measured ones, but small ones can be far off, and in four salts with nearly degenerate d orbitals Fe's Mössbauer splittings were mostly 1.6 to 3 times too large."}, "notes": ["The gradients are for atoms at rest. Vzz is the tensor's principal value of largest size. A coupling is the size of eQVzz/h, for the isotope's tabulated quadrupole moment Q (Stone, IAEA, INDC(NDS)-0833, 2021). A site's number counts its element's sites in the structure's order.", "The gradients are those of the magnetic state, whose order, uneven filling of the orbitals or slight distortion can give a site a gradient or an asymmetry that the structure's symmetry forbids. Where it makes a site's atoms differ, the largest is given. An NQR line leaves out the hyperfine field of that order, which would split it.", "The remaining notes are on the crystal's structure and ground state.", "r²SCAN can give a metal moments that are too large, or that the real one lacks, and can choose the wrong order."], "caution": "Some of these results are doubtful; see the notes after them.", "structure": {"cell": {"a": 3.94, "c": 19.409}, "sites": [["Mn", "2a", 0, 0, 0], ["Pd", "2b", 0, 0, 0.5], ["Pd", "4d", 0, 0.5, 0.25], ["Pd", "8g", 0, 0.5, 0.1035], ["P", "4e", 0, 0, 0.3292]], "relaxed_in": "r²SCAN", "starting_structure": "a calculated one from the Alexandria database"}, "values": {"sites": {"Mn": {"Vzz_1e21_V_per_m2": -0.09, "asymmetry": 0.0, "Vzz_axis": "along c", "isotope": "55Mn", "quadrupole_coupling_size_MHz": 0.734, "highest_NQR_line_MHz": 0.22}, "Pd1": {"Vzz_1e21_V_per_m2": null}, "Pd2": {"Vzz_1e21_V_per_m2": null}, "Pd3": {"Vzz_1e21_V_per_m2": null}, "P": {"Vzz_1e21_V_per_m2": 0.08, "asymmetry": 0.0}}}, "ground_state": {"method": "r²SCAN", "program": "dft", "energy_above_hull_meV_per_atom": 16, "magnetic_order": "ferromagnetic"}, "notes_on_the_results": {"notes": ["In 10²¹ V/m², Vzz comes out as −2.9 (asymmetry 0.00) at Pd1, −0.99 (asymmetry 0.00) at Pd2 and −0.79 (asymmetry 0.15) at Pd3. That isn't given as a value, since it's what is left of large parts that cancel, on which our codes have disagreed.", "By Löwdin's projections, Mn's d orbitals hold 5.39 electrons, and dxy + dx²−y² − (dxz + dyz)/2 − dz² is −0.01, with z along the axis of Vzz. These counts move charge from anions to cations, so they compare only between sites with like neighbours, and to about 0.03 electron. A positive imbalance makes Vzz more positive, but uneven p orbitals, which aren't counted, often outweigh it.", "At P, a coarser mesh of k-points may change the gradient by up to a quarter, or by 0.04 × 10²¹ V/m² where it is small."]}, "run_times": {"this_property": ["r²SCAN single point with electric field gradients, 2 runs (10 atoms, spin-polarised): 45 s (1,600 k-points) and 63 s (2,700 k-points) on 16 vCPUs (AMD EPYC).", "r²SCAN single point (10 atoms, 784 k-points, spin-polarised): 30 s on 16 vCPUs (AMD EPYC).", "Together these used 37 vCPU-minutes."]}}